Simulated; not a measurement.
{"formula": "TiCo4Si2", "space_group": "P4_2/mnm", "property": "magnetic moments under pressure", "method": {"name": "r²SCAN, from cells of slightly less and more volume with the shape and atoms relaxed, at 0 K", "program": "dft", "known_error": "In our tests of r²SCAN on three strongly magnetic metals, the net moment's fall with pressure was within 12% of the measured one in two of them, but three times too small in YFe₂, and in 29 crystals whose d ln m/d ln V was 1 or more, another meta-GGA found no magnetic order in half, and typically differed by a factor of two in the rest."}, "notes": ["The remaining notes are on the crystal's structure and ground state.", "r²SCAN puts the magnetic metals Cr, Fe and Co too low in energy beside many of their compounds, so one that has been made can seem unstable, most of all where that element is among its competing phases.", "r²SCAN can give a metal moments that are too large, or that the real one lacks, and can choose the wrong order."], "caution": "Some of these results are doubtful; see the notes after them.", "values": {"log_moment_slope_with_log_volume": 1.55, "hydrostatic_bulk_modulus_GPa": 185}, "structure": {"cell": {"a": 6.702, "c": 3.759}, "sites": [["Ti", "2a", 0, 0, 0], ["Co", "8i", 0.1506, 0.5968, 0], ["Si", "4f", 0.2872, 0.2872, 0]], "relaxed_in": "r²SCAN", "starting_structure": "a guess, made by putting other elements into a structure that a learned potential had relaxed, and scaling its cell"}, "ground_state": {"method": "r²SCAN", "program": "dft", "energy_above_hull_meV_per_atom": 145, "magnetic_order": "ferromagnetic"}, "notes_on_the_results": {"notes": ["With 2% less and more volume (steps of 0.02 in ln V), and the shape and atoms relaxed, in the same magnetic order, the pressure changes by +3.84 and −3.57 GPa, which is a bulk modulus of 185 GPa. Each 1% of volume changes a by 0.31% and c by 0.38%.", "The integral of the spin density's size, which is 1.03 μB per atom, changes by −3.34% when squeezed and by +2.86% when stretched, so d ln m/d ln V is 1.55. The net moment changes by −0.219 and +0.186 μB per formula unit.", "Its elastic constants didn't settle whether the structure is mechanically stable, and these results are for it with its symmetry kept."]}, "run_times": {"this_property": ["r²SCAN relaxation in a fixed cell, 7 runs (14 atoms, 504 k-points, spin-polarised): from 11 s (1 step) to 23 s (4 steps) on 16 vCPUs (AMD EPYC), summing to 2.0 min."]}}